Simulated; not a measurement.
{"formula": "La2MnPt3Si4", "space_group": "P-4m2", "property": "surface energy and work function", "of": {"face": "(1 1 2)", "termination": "Pt, with Si at 0.10 Å beneath it as cut"}, "method": {"name": "r²SCAN on a slab", "program": "dft", "known_error": "In our r²SCAN tests on four faces of Fe and Ni, work functions were 0.25 to 1.0 eV too low, and Fe's mean surface energy matched measurement; other magnets' are untested."}, "notes": ["The slab was started in the crystal's magnetic order, and no other was tried at the face.", "The surface stress is rough: in our test on one face of a metal, it went from 0.8 to 1.9 N/m with the mesh and the thickness.", "The moments are sizes, for each element's outermost atoms, however deep those lie. Each is within a sphere whose radius is about 0.4 of its atom's shortest bond, so a change in that bond at the face changes the value by that alone.", "The slab is bare and stoichiometric. A learned potential (PET-OMat) chose its cut and starting positions, from which r²SCAN relaxed it. A reconstruction may have been missed, and no other thickness was tried.", "The values leave out spin–orbit coupling.", "The remaining notes are on the crystal's structure and ground state.", "r²SCAN can give a metal moments that are too large, or that the real one lacks, and can choose the wrong order."], "caution": "The crystal's structure or ground state is in some doubt; see the notes after the results.", "values": {"surface_energy_J_per_m2": 1.35, "work_function_eV": 3.88, "tensile_surface_stress_averaged_over_directions_N_per_m": 1.3, "outer_atoms_move_out_from_slab_middle_A": {"Pt": -0.32}, "moment_within_spheres_of_topmost_atoms_μB": {"Mn": 3.7}, "their_moment_within_spheres_in_the_crystal_μB": {"Mn": 3.63}}, "structure": {"cell": {"a": 4.238, "c": 10.215}, "sites": [["La", "2g", 0, 0.5, 0.2553], ["Mn", "1a", 0, 0, 0], ["Pt", "1b", 0.5, 0.5, 0], ["Pt", "2g", 0, 0.5, 0.6182], ["Si", "1c", 0.5, 0.5, 0.5], ["Si", "1d", 0, 0, 0.5], ["Si", "2g", 0, 0.5, 0.8627]], "relaxed_in": "r²SCAN", "starting_structure": "a calculated one from the Alexandria database", "slab": {"atoms": 80, "thickness_A": 10.3, "surface_cell": {"a": 11.84, "b": 11.99, "gamma": 90.1}}}, "ground_state": {"method": "r²SCAN", "program": "dft", "energy_above_hull_meV_per_atom": 0, "magnetic_order": "antiferromagnetic"}, "notes_on_the_results": {"notes": ["The cut breaks 11.3 La–Si (3.22 to 3.29 Å), 8.5 La–Pt (3.26 to 3.37 Å), 8.5 Pt–Si (2.44 to 2.55 Å), 2.8 La–Mn (3.36 Å), 2.8 Mn–Pt (3.00 Å) and 2.8 Mn–Si (2.53 to 2.55 Å) bonds per nm², for the two new faces together.", "The remaining notes are on the crystal's structure and ground state.", "In its magnetic order, a distortion shifts atoms by up to 0.01 Å, which is averaged out in the structure that is given."]}, "run_times": {"this_property": ["The learned potential PET-OMat, first guess at the structure, which DFT may not use (20 atoms): 9 s on 4 vCPUs (AMD EPYC).", "The learned potential PET-OMat, screening and relaxations of candidate slabs, 4 runs: from 48 s (at most 96 atoms, 1 face) to 3.3 min (at most 96 atoms, 9 faces) on 16 vCPUs (AMD EPYC), summing to 6.8 min.", "r²SCAN relaxation in a fixed cell (80 atoms, 16 k-points, spin-polarised, cell with vacuum, 5 steps): 5.6 min on 32 vCPUs (AMD EPYC).", "r²SCAN relaxation in a fixed cell, 3 runs (spin-polarised, cell with vacuum): from 2.2 min (40 atoms, 45 k-points, 4 steps) to 5.8 min (60 atoms, 25 k-points, 6 steps) on 16 vCPUs (AMD EPYC), summing to 13 min.", "r²SCAN single point, 8 runs (spin-polarised): from 79 s (20 atoms, 637 k-points) to 8.4 min (80 atoms, 25 k-points, cell with vacuum) on 16 vCPUs (AMD EPYC), summing to 32 min.", "Together these used 17 vCPU-hours.", "These runs were for 4 cuts of its faces together."]}}